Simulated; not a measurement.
{"formula": "Y10Si3Sb3", "space_group": "P-62m", "property": "optical response and colour of a metal", "method": {"name": "r²SCAN", "program": "dft", "known_error": "In our tests on 21 metals, its reflectance near 633 nm missed the measured one by 4 percentage points in the median, but by 19 to 28 in copper, TiN and AuAl₂, and in an earlier test by 38 in VN."}, "notes": ["The spectrum is that of independent particles, without local fields or spin–orbit coupling. The free electrons' damping isn't calculated, but taken as 0.1 eV. The transitions between bands are smeared by 0.1 eV, and their lifetimes, which would smooth peaks and dips, are left out.", "A reflectance is a flat surface's at normal incidence, and the colour is that of its mirror reflection in daylight. They and ε are means over polarisations. The film is free-standing and has that mean ε, and the sunlight is AM1.5G. The sphere is far smaller than the wavelength, and a value for a range is a mean over photon energy. The dip is the lowest clear local minimum from 390 to 750 nm, and its place is only rough.", "The lowest plasmon is taken as the first energy at which ε₁ rises through zero with an ε₂ under 2, or under 5 if that zero is sharp. The strongest peak of energy loss can lie far higher. Over 8 eV ε₁ often grazes zero, so the plasmon can be many eV wide, and another zero could have counted. Its energy hasn't been tested against measurement."], "structure": {"cell": {"a": 8.709, "c": 6.39}, "sites": [["Y", "3f", 0.2453, 0, 0], ["Y", "3g", 0.7564, 0, 0.5], ["Y", "4h", "1/3", "2/3", 0.24], ["Si", "3f", 0.6118, 0, 0], ["Sb", "3g", 0.3941, 0, 0.5]], "relaxed_in": "r²SCAN", "starting_structure": "a guess, made by putting other elements into another crystal's structure, and relaxing or resizing it with learned potentials"}, "values": {"unscreened_plasma_energy_of_free_electrons_eV": 2.31, "least_unscreened_plasma_energy_over_polarisations_eV": 2.16, "polarisation_of_plasmon_and_onset": "along c", "lowest_plasmon_eV": 14.39, "interband_onset_eV": null, "reflectance_percent": {"450 nm": 43, "550 nm": 39, "633 nm": 45, "650 nm": 45}, "permittivity_at_633_nm": {"ε1": 3.9, "ε2": 15}, "dip_in_reflectance": {"wavelength_nm": 530, "reflectance_percent": 38}, "interband_ε2": {"0.5 eV": 36, "0.75 eV": 24, "1 eV": 15, "1.25 eV": 11, "1.5 eV": 17, "2 eV": 15, "3 eV": 12, "5 eV": 9.8}, "colour_CIELAB": {"L*": 70, "a*": 5, "b*": -1, "C*": 5}, "sunlight_absorbed_by_an_opaque_piece_percent": 55, "daylight_through_a_10_nm_film_percent": 35, "width_of_hyperbolic_range_eV": 0.0, "absorption_of_a_small_sphere_in_water_um2_per_um3": {"400 to 700 nm": 15, "700 to 1350 nm": 6.3}, "mean_interband_ε2_from_800_to_2500_nm": 19}, "ground_state": {"method": "r²SCAN", "program": "dft", "energy_above_hull_meV_per_atom": 33, "magnetic_order": "none"}, "notes_on_the_results": {"notes": ["The free electrons' plasma energy is 2.31 eV (2.2 across c and 2.6 along c). The plasmon is given for light polarised along c, where the crystal conducts best. That polarisation's ε₁ first rises through zero at 0.61 eV, but with an ε₂ of 13 that is too damped to count as a plasmon. The lowest zero that is sharp, or has little loss, is the plasmon at 14.39 eV.", "Up to 8 eV, the mean ε₂ of the transitions between bands has local peaks of 18 at 1.6 eV and 10 at 4.8 eV. For light polarised along c, the ε₂ of the transitions between bands is already over 1 at 0.3 eV, the lowest energy that is looked at, so no onset is given. A clear window, in which it stays under 1 just above the plasmon, is looked for only where the plasmon lies under 5 eV.", "At 633 nm, depending on the polarisation, it reflects 44% across c and 47% along c, a contrast of 3 points.", "The absorption of a small sphere of it in water has no strong, clear peak between 0.5 and 5 eV, but rises to 51 μm² per μm³ by 5 eV. The sphere's plasmon needs ε₁ near −3.5 and a small ε₂.", "From 3.20 eV to 4.13 eV, ε₁ is negative for one polarisation and positive for another, and that is the widest of several such stretches. But to count as hyperbolic it has to be larger in size than ε₂ in both, and no such range is 0.05 eV wide. Within that stretch it comes nearest at 3.44 eV, where ε is 3.4 + 9.8i across c and −4.0 + 12i along c."]}, "run_times": {"this_property": ["r²SCAN single point with independent-particle optics (16 atoms, 175 k-points, 250 bands, k·p interpolation between the k-points): 2.7 min on 4 vCPUs (AMD EPYC)."]}}